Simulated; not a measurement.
{"formula": "K2NpHfS4", "space_group": "P2/m", "property": "magnetic ground state among collinear orders", "method": {"name": "r²SCAN", "program": "dft", "known_error": "On compounds of Ce, Yb and the actinides in our tests, it told rightly whether a magnet has a net moment or is an antiferromagnet in 29 of 41, and gave moments to 30 of 43 that have no magnetic order."}, "notes": ["The moments are spins alone, and a site's is that within a sphere whose radius is about 0.4 of its atom's shortest bond.", "The values with spin–orbit coupling rest on a further run, with no atom moved and the spins started along c. All the others leave it out. A small change in an actinide's spin doesn't show that the coupling matters little.", "A partly filled 5f shell has several states in r²SCAN, and a calculation can end in one that is up to 0.1 eV per atom above the lowest, with another gap and another ranking of the magnetic orders. In our tests, r²SCAN's volumes for metals with moments on uranium, plutonium or americium ran from 6% too small to 15% too large.", "The moments on neptunium are the spins alone, without the orbital moment, which opposes the spin and is usually as large or larger. The real moments on neptunium, and their order, may be quite different, and in many such metals they vanish.", "The fillings of the 5f orbitals in these states weren't compared, so some of the difference between them may not be a coupling of the spins.", "DFT can miss strong correlation in the 5f bands of neptunium, so the real states at the Fermi level may be quite different.", "r²SCAN can give a metal moments that are too large, or that the real one lacks, and can choose the wrong order."], "caution": "Some of these results are doubtful; see the notes after them.", "structure": {"cell": {"a": 6.843, "b": 3.914, "c": 7.675, "beta": 106.75}, "sites": [["K", "1a", 0, 0, 0], ["K", "1e", 0.5, 0.5, 0], ["Np", "1f", 0, 0.5, 0.5], ["Hf", "1g", 0.5, 0, 0.5], ["S", "2m", 0.2589, 0, 0.707], ["S", "2n", 0.2859, 0.5, 0.3028]], "relaxed_in": "r²SCAN", "starting_structure": "a calculated one from the Alexandria database"}, "values": {"magnetic_order": "antiferromagnetic", "kind_of_order_is_decided_in_this_method": true, "net_moment_μB_per_formula_unit": 0.0, "site_moments_μB": {"Np": [3.62, -3.62]}, "with_spin_orbit": {"sizes_of_spin_moments_μB": {"Np": 3.42}}, "without_it_on_the_same_k_points": {"sizes_of_spin_moments_μB": {"Np": 3.62}}, "list_of_orders": [{"order": "the ground state's order (spins opposed in all of the Np–Np pairs at 3.92 Å, all at 6.82 Å and none at 7.67 Å)", "energy_meV_per_magnetic_atom": -130}, {"order": "spins opposed in all of the Np–Np pairs at 3.92 Å, all at 6.82 Å and all at 7.67 Å", "energy_meV_per_magnetic_atom": -128}, {"order": "spins opposed in all of the Np–Np pairs at 3.92 Å, none at 6.82 Å and none at 7.67 Å", "energy_meV_per_magnetic_atom": -127}, {"order": "spins opposed in all of the Np–Np pairs at 3.92 Å, none at 6.82 Å and all at 7.67 Å", "energy_meV_per_magnetic_atom": -125}, {"order": "parallel spins", "energy_meV_per_magnetic_atom": 0}]}, "ground_state": {"method": "r²SCAN", "program": "dft", "energy_above_hull_meV_per_atom": 51}, "notes_on_the_results": {"notes": ["By their coarse meshes of k-points, the list's energies can be several meV off.", "Spins are opposed in all of the Np–Np pairs at 3.91 Å. The spins form alternating (110) layers, 3.4 Å apart.", "This is the lowest state found from eight collinear starts. The list's distances and energies, per Np, are from rougher runs with fewer k-points, on the structure relaxed from parallel spins. With the two compared states relaxed and with the full k-points, this state lies 134 meV per Np below parallel spins. The list leaves out further states, from −0.5 up."]}}